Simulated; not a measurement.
{"formula": "VFe4Pd5", "space_group": "P4/mmm", "property": "magnetocrystalline anisotropy and orbital moments", "method": {"name": "r²SCAN with spin–orbit coupling, in the projected form, by second variation, summed by tetrahedra", "program": "dft", "known_error": "On 20 ferromagnetic metals in our tests, given their measured structures and orders, it had the measured easy direction for 16 and the anisotropy constant within a factor of two for 10, but another order can reverse its sign. r²SCAN has no unique form for spins that can tilt. On 60 random magnets with small cells, in the DFT code but with smearing, older PAW data and coarser k-meshes, the spin–orbit part in its multicollinear form, which we trust less, differed from the projected form's by a median of 21%, and had the other sign for 6. In the projected form, second variation came within 10% of self-consistent runs for 56 of the 58 of those that had both."}, "notes": ["These values belong to the calculated collinear order, which may well not be the real one, and another order would have others.", "The anisotropy is for 0 K, and includes the dipolar energy. We haven't tested the orbital moments against measurements.", "The remaining notes are on the crystal's structure and ground state.", "r²SCAN puts the magnetic metals Cr, Fe and Co too low in energy beside many of their compounds, so one that has been made can seem unstable, most of all where that element is among its competing phases.", "r²SCAN can give a metal moments that are too large, or that the real one lacks, and can choose the wrong order."], "caution": "The crystal's structure or ground state is in some doubt; see the notes after the results.", "structure": {"cell": {"a": 2.698, "c": 18.863}, "sites": [["V", "1a", 0, 0, 0], ["Fe", "2g", 0, 0, 0.2019], ["Fe", "2g", 0, 0, 0.4006], ["Pd", "1d", 0.5, 0.5, 0.5], ["Pd", "2h", 0.5, 0.5, 0.1003], ["Pd", "2h", 0.5, 0.5, 0.3012]], "relaxed_in": "r²SCAN", "starting_structure": "a calculated one from the Alexandria database"}, "values": {"anisotropy_constant_MJ_per_m3": 0.14, "anisotropy_energy_meV_per_magnetic_atom": 0.03, "easy_axis": "c", "direction_is_clear_of_the_k_point_error": true, "orbital_moments_μB": {"spins along c": {"Fe1": 0.063, "Fe2": 0.064, "Pd1": 0.032, "Pd2": 0.014, "Pd3": 0.032}, "spins along a": {"Fe1": 0.056, "Fe2": 0.056, "Pd1": 0.035, "Pd2": 0.016, "Pd3": 0.033}}}, "ground_state": {"method": "r²SCAN", "program": "dft", "energy_above_hull_meV_per_atom": 57, "magnetic_order": "antiferromagnetic", "kind_of_order_is_decided_in_this_method": false}, "notes_on_the_results": {"notes": ["In the calculated order, spins are parallel out to 7.50 Å, and opposed in all of the Fe1–Fe1 pairs at 7.61 Å and in none at 7.63 Å. An element's sites are numbered as they come in the structure. The real crystal's pattern can be another.", "Spin–orbit coupling is added to the collinear state by second variation. In r²SCAN the spin moments within atomic spheres are Fe1 ±3.26, Fe2 ±3.26, Pd1 ±0.38, Pd2 ±0.19, Pd3 ±0.37 μB. The magnetic atoms are taken to be those of Fe1 and Fe2.", "The easy axis is c. Spins at right angles to it, along a, cost 0.0298 meV per magnetic atom more, so K = 0.139 MJ/m³, to within about 0.031 from the k-points and how they are summed.", "In meV per magnetic atom, the energy along a less that along c is made of +0.228 from spin–orbit coupling in second variation with smearing, −0.003 from removing the smearing and −0.195 from the dipolar fields between the atoms (without a sample's shape). Half the change in each element's spin–orbit energy is V −0.001, Fe +0.096, Pd +0.125. That splits what two elements cause together equally between them, and would add up to the first part if second order were exact.", "Orbital moments are means over a site's atoms, projected on orthogonalised (Löwdin) atomic orbitals, in second variation, and positive where parallel to the atom's spin.", "The dipolar part is summed over the spin density of the run without spin–orbit coupling. It leaves out each atom's field on itself, taking an atom to be all the points that lie nearest to it. With touching spheres as the atoms, it would be −0.193 meV per magnetic atom, in place of −0.195.", "In its projected form, r²SCAN sees the spin density only along the direction that is being tested, so a tilt of the spins away from that direction has no exchange field.", "The finest k-mesh has 1,568 points. The directions' energies are summed on it by tetrahedra, which have no smearing but converge more slowly with the k-mesh. The density, the spin and orbital moments and the elements' shares have a Gaussian smearing of 0.1 eV. The PAW data and the cutoff, of 561 eV, are the defaults of the DFT code.", "The remaining notes are on the crystal's structure and ground state.", "The magnetic order is undecided, since the lowest states are too close to rank with confidence."]}, "run_times": {"this_property": ["r²SCAN single point (20 atoms, 196 k-points, spin-polarised): 46 s on 8 vCPUs (Intel Xeon).", "NumPy and SciPy, dipolar sum over the spin density: 11 s on 8 vCPUs (Intel Xeon).", "r²SCAN single point with force-theorem magnetic anisotropy, continued from the converged state, 2 runs (20 atoms, 196 k-points, spin-polarised): 2.1 min and 8.9 min (1,568-point k-mesh for the non-self-consistent bands) on 8 vCPUs (Intel Xeon).", "Together these used 95 vCPU-minutes."]}}